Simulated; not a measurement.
{"formula": "ScPd8Ag2", "space_group": "C2/m", "property": "electric field gradients and quadrupole couplings", "method": {"name": "r²SCAN", "program": "our DFT code", "known_error": "In our tests on 74 crystals, 83 quadrupole couplings of various elements lay typically 10% from the measured ones, and within 25% four times in five, though small ones can be far off."}, "notes": ["The gradients are for atoms at rest. Vzz is the tensor's principal value of largest size. A coupling is the size of eQVzz/h, for the isotope's tabulated quadrupole moment Q (Stone, IAEA, INDC(NDS)-0833, 2021). A site's number counts its element's sites in the structure's order."], "caution": "Some of these results are doubtful; see the notes after them.", "values": {"sites": {"Sc": {"Vzz_1e21_V_per_m2": 0.36, "asymmetry": 0.02, "Vzz_axis": "at 70° to its shortest bond (to Pd)", "isotope": "45Sc", "quadrupole_coupling_size_MHz": 1.92, "highest_NQR_line_MHz": 0.412}, "Pd1": {"Vzz_1e21_V_per_m2": 2.94, "asymmetry": 0.22, "isotope": "105Pd", "quadrupole_coupling_size_MHz": 47.0, "highest_NQR_line_MHz": 14.0}, "Pd2": {"Vzz_1e21_V_per_m2": 3.78, "asymmetry": 0.07, "isotope": "105Pd", "quadrupole_coupling_size_MHz": 60.3, "highest_NQR_line_MHz": 18.1}, "Pd3": {"Vzz_1e21_V_per_m2": -4.41, "asymmetry": 0.19, "isotope": "105Pd", "quadrupole_coupling_size_MHz": 70.4, "highest_NQR_line_MHz": 21.0}, "Pd4": {"Vzz_1e21_V_per_m2": -3.33, "asymmetry": 0.33, "isotope": "105Pd", "quadrupole_coupling_size_MHz": 53.2, "highest_NQR_line_MHz": 15.6}, "Ag": {"Vzz_1e21_V_per_m2": -0.93, "asymmetry": 0.37}}}, "structure": {"cell": {"a": 14.266, "b": 3.973, "c": 6.294, "beta": 105.7}, "sites": [["Sc", "2a", 0, 0, 0], ["Pd", "4i", 0.0886, 0, 0.4511], ["Pd", "4i", 0.1806, 0, 0.9089], ["Pd", "4i", 0.3659, 0, 0.8228], ["Pd", "4i", 0.4551, 0, 0.2732], ["Ag", "4i", 0.2731, 0, 0.3622]], "relaxed_in": "r²SCAN", "starting_structure": "a calculated one from the Alexandria database"}, "ground_state": {"method": "r²SCAN", "program": "our DFT code", "energy_above_hull_meV_per_atom": 11, "magnetic_order": "none"}, "notes_on_the_results": {"notes": ["The gradient at Pd1, Pd2, Pd3 and Pd4 is what is left of large parts that cancel. In our repeats of gradients over 0.3 × 10²¹ V/m² that passed our other checks, our DFT code's and VASP's sizes differed by over a quarter at 3 of 36 sites of Pd and 12 of 55 of Pt.", "At Pd1, Pd2, Pd3, Pd4 and Ag, a coarser mesh of k-points may change the gradient by up to a quarter, or by 0.04 × 10²¹ V/m² where it is small."]}, "run_times": {"this_property": ["Our DFT code, r²SCAN single point with electric field gradients, 2 runs (11 atoms): 11 s (600 k-points) and 28 s (1,250 k-points) on 16 vCPUs (AMD EPYC)."]}}